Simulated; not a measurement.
{"formula": "Sr3ErRhO6", "space_group": "R-3c", "property": "Bader charges", "method": {"name": "r²SCAN, with Bader's analysis of the density", "program": "our DFT code", "known_error": "In our tests on ten compounds of lanthanides with 4f in the core, our DFT code's charge on the lanthanide was 0.03 to 0.08 e higher than VASP's, and no other element's differed by more."}, "notes": ["A Bader charge is not an oxidation state: in a salt it's usually smaller, and in an alloy it also counts how the atoms share the space.", "Our own script averages the atoms' charges, and gives any maximum of the density on a bond between two like atoms of a non-metal or metalloid to those atoms.", "The remaining notes are on the crystal's structure and ground state.", "Er is calculated as trivalent, with its 4f electrons held in the core, so their moment and levels are left out. Its PAW file is pslibrary's, regenerated with an added f projector that was set by agreement with VASP.", "The gap in r²SCAN is usually too narrow, but the 4f levels that are left out, above all Pr's and Tb's, can really lie inside a wide gap, and make the real one narrower still."], "structure": {"cell": {"a": 9.762, "c": 11.264}, "sites": [["Sr", "18e", 0.3694, 0, 0.25], ["Er", "6a", 0, 0, 0.25], ["Rh", "6b", 0, 0, 0], ["O", "36f", 0.022, 0.1778, 0.3863]], "relaxed_in": "r²SCAN", "starting_structure": "a calculated one from the Materials Project"}, "values": {"mean_charges_e": {"Sr": 1.58, "Er": 2.05, "Rh": 1.18, "O": -1.33}, "mean_basin_volumes_Å3": {"Sr": 16.1, "Er": 13.2, "Rh": 11.5, "O": 13.6}}, "ground_state": {"method": "r²SCAN", "program": "our DFT code", "energy_above_hull_meV_per_atom": 0, "magnetic_order_without_4f_moments": "none"}, "run_times": {"this_property": ["Our DFT code, r²SCAN single point with Bader charges (22 atoms, 128 k-points): 45 s on 4 vCPUs (AMD EPYC)."]}}